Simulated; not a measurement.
{"formula": "K3VCl7", "space_group": "Cm", "property": "relaxed structure and formation energy", "method": {"name": "r²SCAN+U+rVV10 (U = 1 eV on V)", "program": "dft", "known_error": "On oxides and halides with a U in our tests, it missed measured formation enthalpies by 0.03 eV per atom and volumes by 2% on average. Its competing phases and elements may have used any of our builds. Put on one zero, their energies agreed within 0.13 meV per atom in nine of ten, but about one magnetic run in fifty ended in another state."}, "notes": ["The hull is built from a list of measured and predicted phases of these elements, in the same method. Most of those were relaxed by a learned potential and then loosely by DFT, which in a few left the potential's cell as it was.", "The energies of the metals with a U, and of O₂, F₂ and Cl₂, each have a shift that is fitted to measured formation enthalpies.", "A label such as K1 counts that element's sites, in the structure's order.", "The formation energy is relative to bcc K, V's fitted energy and Cl₂'s fitted energy.", "Our list of phases has no other structure of this formula, so none was compared.", "In our tests on five chlorides and bromides, the gap in r²SCAN with a U was up to 1.5 eV too narrow.", "r²SCAN+U+rVV10 can choose the wrong magnetic order, or give one to a crystal that really has none.", "A U can give moments to a compound with one d electron that really has none, as it does the metal SrVO₃, and VO₂, whose ions really pair."], "caution": "Some of these results are doubtful; see the notes after them.", "structure": {"cell": {"a": 8.63, "b": 9.288, "c": 8.051, "beta": 107.75}, "sites": [["K", "2a", 0, 0, 0], ["K", "4b", 0.069, 0.2719, 0.551], ["V", "2a", 0.4853, 0, 0.0631], ["Cl", "2a", 0.3542, 0, 0.2871], ["Cl", "2a", 0.6128, 0, 0.8475], ["Cl", "2a", 0.8838, 0, 0.6013], ["Cl", "4b", 0.1545, 0.322, 0.2082], ["Cl", "4b", 0.3067, 0.1733, 0.9062]], "relaxed_in": "r²SCAN+U+rVV10 (U = 1 eV on V)", "before_relaxation": {"source": "a calculated one from the Alexandria database", "space_group": "Cm", "cell": {"a": 9.293, "b": 9.83, "c": 7.738, "beta": 106.56}, "sites": [["K", "2a", 0, 0, 0], ["K", "4b", 0.0237, 0.2788, 0.5588], ["V", "2a", 0.4847, 0, 0.0506], ["Cl", "2a", 0.3393, 0, 0.2606], ["Cl", "2a", 0.6361, 0, 0.8543], ["Cl", "2a", 0.9083, 0, 0.5919], ["Cl", "4b", 0.1314, 0.329, 0.2115], ["Cl", "4b", 0.3282, 0.1644, 0.8718]]}}, "values": {"formation_energy_eV_per_atom": -1.763, "energy_above_hull_meV_per_atom": 77, "band_gap_eV": 1.08, "gap_is_direct": false, "least_direct_gap_eV": 1.19, "density_g_per_cm3": 2.25, "volume_Å3_per_atom": 27.93, "magnetic_order": "ferromagnetic", "kind_of_order_is_decided_in_this_method": false, "net_moment_μB_per_formula_unit": 1.0, "dimensions_of_bonding": 3, "is_polar": true, "nearest_neighbours_Å": {"V–Cl": 2.28, "K–Cl": 3.06}, "neighbours": {"K1": "9 Cl at 3.06 to 3.49 Å [2 more Cl at 4.18 Å]", "K2": "7 Cl (6 at 3.08 to 3.37 and 1 at 3.89 Å) [1 more Cl at 4.18 Å]", "V": "6 Cl (2 at 2.28, 3 at 2.32 and 1 at 2.40 Å) [VCl₆ octahedron]", "Cl1, Cl2 and Cl5": "1 V at 2.32 to 2.40 Å and 3 K at 3.11 to 3.43 Å", "Cl3": "5 K (1 at 3.06, 2 at 3.08 and 2 at 3.37 Å)", "Cl4": "1 V at 2.28 Å and 3 K (1 at 3.10, 1 at 3.49 and 1 at 3.89 Å)"}, "lowest_mixture_of_other_formulas": [{"formula": "K2VCl6", "space_group": "I4/mmm", "share_of_atoms": 0.818, "formation_energy_eV_per_atom": -1.753, "structure_is_from": "the Materials Project"}, {"formula": "KCl", "space_group": "Fm-3m", "share_of_atoms": 0.182, "formation_energy_eV_per_atom": -2.232, "structure_is_from": "the Materials Project"}], "energy_above_that_mixture_meV_per_atom": 77}, "notes_on_the_results": {"notes": ["DFT reaches this structure both by itself and after a learned potential has taken the relaxation's first steps. No distortion of lower symmetry was looked for, except any that an order of spins or orbitals brings, so the crystal may be unstable against one.", "The crystal's relaxation moved far from the starting structure.", "The magnetic order is undecided, since the lowest states are too close to rank with confidence.", "Occupations of the d shells' natural orbitals, out of 1 for each spin, with U = 1 eV on V: V, majority 0.99, 0.42, 0.38, 0.22 × 2 and minority 0.35, 0.33, 0.16 × 2, 0.10.", "The electrons with a U may settle in several states, and this is the lowest that a search found in this cell.", "The band gap is indirect, from the zone-boundary point k = (0, 1, 0) to the zone-boundary point k = (0, 0, 0.5). Both edges of the gap belong to the majority spin. The least direct gap within one spin lies at the zone-boundary point k = (0.5, 0.5, −0.5). Here k is in the reciprocal axes of the conventional cell."]}, "run_times": {"relaxation_and_ground_state": ["The learned potential PET-OMat, first guess at the structure, which DFT may not use (11 atoms): 8 s on 4 vCPUs (AMD EPYC).", "r²SCAN+U+rVV10 single point, 14 runs: from 10 s (11 atoms, 18 k-points, light settings) to 80 s (11 atoms, 30 k-points, spin-polarised, light settings) on 4 vCPUs (Intel Xeon), summing to 7.6 min.", "r²SCAN+U+rVV10 single point, 12 runs (spin-polarised): from 7 s (22 atoms, 15 k-points, light settings) to 42 s (22 atoms, 64 k-points) on 16 vCPUs, summing to 4.3 min.", "r²SCAN+U+rVV10 search for the lowest filling of the orbitals, 3 runs (11 atoms, spin-polarised, light settings): from 29 s (12 k-points) to 2.1 min (8 k-points) on 4 vCPUs (Intel Xeon), summing to 4.6 min.", "r²SCAN+U+rVV10 relaxation, 3 runs (11 atoms, spin-polarised): from 12 s (18 k-points, 2 steps) to 26 s (18 k-points, 7 steps) on 16 vCPUs (Intel Xeon), summing to 60 s.", "r²SCAN+U+rVV10 single point with band energies, 2 runs (11 atoms, 128 k-points, spin-polarised): 17 s (bands at 57 k-points) and 59 s (bands at 89 k-points) on 16 vCPUs.", "Together these used 2.6 vCPU-hours."]}}